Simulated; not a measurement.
{"material": "In(101) on VSi-ended V₃Si(001) (A15 structure)", "family": "metal films on silicides and a germanide", "design": {"metal": "In(101)", "substrate": "V3Si(001):VSi"}, "interface": "In(101) on VSi-ended V₃Si(001) (A15 structure)", "metal_structure": "body-centred tetragonal", "model": "A clean film on a clean face, at 0 K. It is strained to a common cell with at least six of its atoms to a layer, and never to a smaller one or a multiple of that, even where the two lattices match, so it usually meets the face at many different sites. The work of adhesion is the work to part them, or twice the metal's surface energy if that is less. The contact angle follows from it by the Young–Dupré equation.", "method": "r²SCAN+rVV10 with PAW at 450 eV, in the DFT code. The learned potential PET-MAD searched for the face's reconstruction and the film's placing, and DFT relaxed the lowest that it found, with the ceramic's lower half held and the film's outer layers rigid. There is no dipole correction. Each material's crystal and surface energy, and an insulator's band edges, were calculated once beforehand, and aren't among this design's timed runs.", "check_against_measurements": {"summary": "No measurement of wetting was found for these crystals, so the values are unchecked. On insulating oxides and halides, the same method's changes were 0.73 J/m² off, against 0.84 for predicting none.", "properties": {}}, "warnings": ["This face's ending names its highest atoms, or an ionic crystal's highest cation, which needn't make up its whole outer plane."], "caution": "Some of these results are doubtful; see the notes after them.", "work_of_adhesion_J_per_m2": 1.03, "work_to_part_J_per_m2": 2.47, "work_to_part_before_sides_relax_J_per_m2": 2.96, "work_to_part_by_PET_MAD_J_per_m2": 2.06, "given_back_as_sides_relax_J_per_m2": {"film": 0.3, "ceramic": 0.2}, "contact_angle_degrees": 0, "metal_surface_energy_J_per_m2": 0.52, "ceramic_surface_energy_mean_of_both_faces_J_per_m2": 2.97, "first_layer_above_highest_ceramic_atom_angstrom": 2.2, "first_layer_to_nearest_ceramic_atom": {"In–V": {"least_angstrom": 2.73, "mean_angstrom": 2.82, "film_atoms": 12, "film_atoms_near_the_least": 11, "near_means_within_angstrom": 0.35}, "In–Si": {"least_angstrom": 2.92, "mean_angstrom": 3.48, "film_atoms": 12, "film_atoms_near_the_least": 5, "near_means_within_angstrom": 0.35}}, "in_the_top_angstrom_of_a_cell_of_the_bare_face": "1 Si and 3 V", "area_angstrom2": 109.0, "film_principal_strains": [0.0006, -0.0445], "angle_as_laid_between_film_shortest_in_plane_bond_and_face_shortest_repeat_degrees": 14.0, "k_mesh": [4, 2, 1], "crystals": ["V₃Si is indexed in Pm-3n, with a = 4.668 Å, as DFT relaxed it. It started from the Crystallography Open Database's entry 2300555, which PET-MAD relaxed first."], "structure_relaxed_by_PET_MAD": {"cell_angstrom": [[4.668, 4.668, 0.0], [-9.337, 14.005, 0.0], [0.0, 0.0, 29.975]], "elements": ["V", "V", "V", "V", "V", "V", "V", "V", "V", "V", "Si", "Si", "Si", "Si", "Si", "V", "V", "V", "V", "V", "V", "V", "V", "V", "V", "V", "V", "V", "V", "V", "Si", "Si", "Si", "Si", "Si", "V", "V", "V", "V", "V", "V", "V", "V", "V", "V", "V", "V", "V", "V", "V", "Si", "Si", "Si", "Si", "Si", "V", "V", "V", "V", "V", "V", "V", "V", "V", "V", "V", "V", "V", "V", "V", "Si", "Si", "Si", "Si", "Si", "V", "V", "V", "V", "V", "In", "In", "In", "In", "In", "In", "In", "In", "In", "In", "In", "In", "In", "In", "In", "In", "In", "In", "In", "In", "In", "In", "In", "In", "In", "In", "In", "In", "In", "In", "In", "In", "In", "In", "In", "In", "In", "In", "In", "In", "In", "In", "In", "In", "In", "In", "In", "In"], "positions_angstrom": [[-2.329, 5.817, 13.529], [-2.33, 10.512, 13.674], [-2.334, 15.154, 13.518], [-7.009, 15.189, 13.69], [2.327, 5.829, 13.513], [-2.316, 8.183, 13.524], [-2.337, 12.842, 13.688], [-7.021, 12.864, 13.506], [2.332, 3.507, 13.675], [-2.349, 3.519, 13.537], [-4.664, 9.34, 13.488], [-4.68, 14.01, 13.482], [4.658, 4.682, 13.489], [-0.001, 4.673, 13.474], [-0.005, 9.342, 13.481], [0.001, 11.675, 12.497], [-4.669, 11.674, 12.492], [-4.671, 16.348, 12.479], [0.002, 2.338, 12.496], [-0.001, 7.008, 12.474], [-3.49, 9.348, 11.25], [-3.491, 14.0, 11.251], [-8.16, 14.014, 11.251], [1.181, 4.664, 11.243], [1.177, 9.339, 11.24], [-1.178, 9.347, 11.244], [-5.843, 9.332, 11.252], [-5.847, 14.014, 11.246], [3.492, 4.664, 11.246], [-1.176, 4.671, 11.238], [-2.338, 7.006, 11.264], [-2.334, 11.675, 11.322], [-7.003, 11.671, 11.258], [2.333, 2.336, 11.321], [2.338, 7.006, 11.26], [-4.679, 7.006, 10.136], [-4.655, 11.672, 10.134], [-4.679, 16.341, 10.128], [0.014, 2.335, 10.134], [0.002, 7.004, 10.119], [-2.334, 5.836, 8.934], [-2.334, 10.504, 8.934], [-7.003, 10.504, 8.934], [-7.003, 15.172, 8.934], [2.334, 5.836, 8.934], [-2.334, 8.17, 8.934], [-2.334, 12.838, 8.934], [-7.003, 12.838, 8.934], [2.334, 3.501, 8.934], [-2.334, 3.501, 8.934], [-4.668, 9.337, 8.934], [-4.668, 14.005, 8.934], [0.0, 0.0, 8.934], [-0.0, 4.668, 8.934], [-0.0, 9.337, 8.934], [-0.0, 11.671, 7.685], [-4.668, 11.671, 7.685], [-4.668, 16.339, 7.685], [-0.0, 2.334, 7.685], [-0.0, 7.002, 7.685], [-3.548, 9.337, 6.643], [-3.548, 14.006, 6.643], [-8.217, 14.006, 6.643], [1.12, 4.669, 6.643], [1.12, 9.337, 6.643], [-1.12, 9.336, 6.643], [-5.788, 9.336, 6.643], [-5.788, 14.005, 6.643], [3.548, 4.668, 6.643], [-1.12, 4.668, 6.643], [-2.334, 7.002, 6.595], [-2.334, 11.671, 6.595], [-7.002, 11.671, 6.595], [2.334, 2.334, 6.595], [2.334, 7.002, 6.595], [-4.668, 7.002, 5.5], [-4.668, 11.671, 5.5], [-4.668, 16.339, 5.5], [0.0, 2.334, 5.5], [0.0, 7.002, 5.5], [-4.947, 21.073, 15.249], [-2.466, 18.208, 16.283], [-4.502, 16.341, 15.195], [-11.689, 28.554, 16.324], [-9.043, 25.689, 15.241], [-9.356, 20.983, 15.229], [-7.099, 19.279, 16.247], [-2.377, 21.077, 16.51], [-0.255, 16.364, 15.23], [-11.677, 25.679, 16.457], [-6.812, 27.48, 16.266], [-7.147, 23.265, 16.192], [-3.99, 18.323, 18.963], [-3.246, 15.19, 19.08], [-11.776, 25.94, 19.298], [-8.745, 25.294, 18.341], [-7.808, 22.431, 19.05], [-7.002, 19.195, 19.162], [-6.262, 15.905, 19.246], [-0.764, 17.417, 18.718], [-9.46, 28.304, 18.887], [-11.006, 22.727, 19.178], [-5.182, 24.726, 18.174], [-4.79, 21.568, 18.626], [-3.471, 19.951, 21.776], [-2.693, 16.838, 21.776], [-11.252, 27.732, 21.776], [-8.139, 26.953, 21.776], [-7.361, 23.841, 21.776], [-6.583, 20.729, 21.776], [-5.805, 17.617, 21.776], [-5.027, 14.504, 21.776], [-8.918, 30.066, 21.776], [-10.474, 24.619, 21.776], [-9.696, 21.507, 21.776], [-4.249, 23.063, 21.776], [-5.337, 19.256, 24.475], [-4.559, 16.143, 24.475], [-3.781, 13.031, 24.475], [-10.005, 26.258, 24.475], [-9.227, 23.146, 24.475], [-8.449, 20.034, 24.475], [-3.003, 21.59, 24.475], [-2.225, 18.478, 24.475], [-1.446, 15.365, 24.475], [-7.671, 28.592, 24.475], [-6.893, 25.48, 24.475], [-6.115, 22.368, 24.475]]}, "structure_relaxed_by_DFT": {"cell_angstrom": [[4.668, 4.668, 0.0], [-9.337, 14.005, 0.0], [0.0, 0.0, 29.975]], "elements": ["V", "V", "V", "V", "V", "V", "V", "V", "V", "V", "Si", "Si", "Si", "Si", "Si", "V", "V", "V", "V", "V", "V", "V", "V", "V", "V", "V", "V", "V", "V", "V", "Si", "Si", "Si", "Si", "Si", "V", "V", "V", "V", "V", "V", "V", "V", "V", "V", "V", "V", "V", "V", "V", "Si", "Si", "Si", "Si", "Si", "V", "V", "V", "V", "V", "V", "V", "V", "V", "V", "V", "V", "V", "V", "V", "Si", "Si", "Si", "Si", "Si", "V", "V", "V", "V", "V", "In", "In", "In", "In", "In", "In", "In", "In", "In", "In", "In", "In", "In", "In", "In", "In", "In", "In", "In", "In", "In", "In", "In", "In", "In", "In", "In", "In", "In", "In", "In", "In", "In", "In", "In", "In", "In", "In", "In", "In", "In", "In", "In", "In", "In", "In", "In", "In"], "positions_angstrom": [[-2.326, 5.805, 13.546], [-2.328, 10.478, 13.653], [-2.334, 15.168, 13.535], [-7.008, 15.157, 13.654], [2.339, 5.86, 13.536], [-2.321, 8.147, 13.542], [-2.332, 12.853, 13.66], [-7.008, 12.85, 13.529], [2.333, 3.532, 13.65], [-2.339, 3.534, 13.574], [-4.661, 9.333, 13.435], [-4.671, 14.006, 13.43], [4.664, 4.678, 13.439], [0.021, 4.682, 13.418], [-0.018, 9.331, 13.414], [-0.012, 11.667, 12.504], [-4.654, 11.669, 12.496], [-4.681, 16.342, 12.478], [0.019, 2.343, 12.505], [0.001, 7.005, 12.474], [-3.496, 9.335, 11.237], [-3.497, 14.002, 11.235], [-8.165, 14.01, 11.238], [1.181, 4.675, 11.222], [1.168, 9.34, 11.224], [-1.18, 9.336, 11.221], [-5.839, 9.332, 11.239], [-5.842, 14.009, 11.232], [3.494, 4.674, 11.238], [-1.165, 4.671, 11.228], [-2.34, 6.998, 11.251], [-2.334, 11.67, 11.312], [-7.001, 11.67, 11.249], [2.333, 2.337, 11.311], [2.341, 7.015, 11.256], [-4.678, 7.002, 10.114], [-4.662, 11.67, 10.117], [-4.674, 16.34, 10.114], [0.009, 2.336, 10.114], [0.001, 7.003, 10.104], [-2.334, 5.836, 8.934], [-2.334, 10.504, 8.934], [-7.003, 10.504, 8.934], [-7.003, 15.172, 8.934], [2.334, 5.836, 8.934], [-2.334, 8.17, 8.934], [-2.334, 12.838, 8.934], [-7.003, 12.838, 8.934], [2.334, 3.501, 8.934], [-2.334, 3.501, 8.934], [-4.668, 9.337, 8.934], [-4.668, 14.005, 8.934], [0.0, 0.0, 8.934], [0.0, 4.668, 8.934], [0.0, 9.337, 8.934], [-0.0, 11.671, 7.685], [-4.668, 11.671, 7.685], [-4.668, 16.339, 7.685], [-0.0, 2.334, 7.685], [-0.0, 7.002, 7.685], [-3.548, 9.337, 6.643], [-3.548, 14.006, 6.643], [-8.217, 14.006, 6.643], [1.12, 4.669, 6.643], [1.12, 9.337, 6.643], [-1.12, 9.336, 6.643], [-5.788, 9.336, 6.643], [-5.788, 14.005, 6.643], [3.548, 4.668, 6.643], [-1.12, 4.668, 6.643], [-2.334, 7.002, 6.595], [-2.334, 11.671, 6.595], [-7.002, 11.671, 6.595], [2.334, 2.334, 6.595], [2.334, 7.002, 6.595], [-4.668, 7.002, 5.5], [-4.668, 11.671, 5.5], [-4.668, 16.339, 5.5], [0.0, 2.334, 5.5], [0.0, 7.002, 5.5], [-4.882, 21.087, 15.255], [-2.454, 18.193, 16.289], [-4.504, 16.33, 15.197], [-11.702, 28.51, 16.294], [-9.079, 25.658, 15.242], [-9.322, 20.988, 15.23], [-7.044, 19.242, 16.212], [-2.337, 21.057, 16.504], [-0.238, 16.353, 15.238], [-11.688, 25.644, 16.43], [-6.814, 27.459, 16.238], [-7.136, 23.255, 16.232], [-4.041, 18.311, 18.912], [-3.262, 15.258, 19.007], [-11.702, 25.956, 19.262], [-8.73, 25.308, 18.324], [-7.87, 22.437, 19.063], [-7.021, 19.24, 19.123], [-6.305, 15.901, 19.239], [-0.706, 17.452, 18.727], [-9.472, 28.356, 18.838], [-11.052, 22.699, 19.149], [-5.149, 24.719, 18.118], [-4.831, 21.555, 18.616], [-3.469, 19.938, 21.754], [-2.691, 16.826, 21.754], [-11.25, 27.719, 21.754], [-8.138, 26.941, 21.754], [-7.36, 23.829, 21.754], [-6.582, 20.716, 21.754], [-5.804, 17.604, 21.754], [-5.026, 14.492, 21.754], [-8.916, 30.053, 21.754], [-10.472, 24.607, 21.754], [-9.694, 21.494, 21.754], [-4.247, 23.051, 21.754], [-5.335, 19.243, 24.454], [-4.557, 16.131, 24.454], [-3.779, 13.019, 24.454], [-10.004, 26.246, 24.454], [-9.226, 23.134, 24.454], [-8.448, 20.021, 24.454], [-3.001, 21.577, 24.454], [-2.223, 18.465, 24.454], [-1.445, 15.353, 24.454], [-7.67, 28.58, 24.454], [-6.891, 25.468, 24.454], [-6.113, 22.356, 24.454]]}, "work_of_adhesion_is_capped": "The calculated work to part is larger than the metal's own work of cohesion, so the work of adhesion is the latter. The work to part is the interface's, and a margin of under about 0.1 J/m² doesn't settle which would break first.", "notes_on_the_results": {"warnings": ["The first layer's atoms have moved sideways against one another by 1.2 Å in rms, so that layer has turned or rearranged under the rest of the film, and the results are for that structure. In PET-MAD this placing takes 2.06 J/m² to part, against a median of 2.02 for all 16.", "Relaxed from where they part, the two sides would give 2.53 J/m². The work to part is less, since a side lies lower when it's relaxed as it was first made."]}, "run_times": ["search of a film's placings with PET-MAD (128 atoms): 162 s on 16 vCPUs (AMD EPYC).", "r²SCAN+rVV10 relaxation of a slab, 5 runs (48 to 128 atoms): 35 to 744 s each on 16 vCPUs (AMD EPYC, Intel Xeon)."]}